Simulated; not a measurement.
{"formula": "CuZnAuF6", "space_group": "C2/c", "property": "band gap and magnetic moments under pressure", "method": {"name": "r²SCAN, from cells of slightly less and more volume with the shape and atoms relaxed, at 0 K", "program": "dft", "known_error": "In our tests of r²SCAN on nine mostly stiff crystals without moments, the gap's dE/d ln V was on average 1.0 eV from the measured one and its dE/dP 7 meV per GPa, though a soft crystal's error per GPa can be many times that, and those tests say nothing of a magnet's slopes."}, "notes": ["The slopes leave out spin–orbit coupling, which can change them.", "The remaining notes are on the crystal's structure and ground state.", "r²SCAN can choose the wrong magnetic order, or give one to a crystal that really has none."], "caution": "Some of these results are doubtful; see the notes after them.", "structure": {"cell": {"a": 5.656, "b": 8.712, "c": 9.724, "beta": 95.74}, "sites": [["Cu", "4e", 0, 0.3284, 0.25], ["Zn", "4e", 0, 0.6639, 0.25], ["Au", "4a", 0, 0, 0], ["F", "8f", 0.1078, 0.4883, 0.1415], ["F", "8f", 0.1301, 0.1796, 0.6275], ["F", "8f", 0.1527, 0.1737, 0.1471]], "relaxed_in": "r²SCAN", "starting_structure": "a calculated one from the Alexandria database"}, "values": {"gap_slope_with_pressure_meV_per_GPa": 9.3, "gap_slope_with_log_volume_eV": -0.52, "least_direct_gap_slope_with_log_volume_eV": -0.52, "log_moment_slope_with_log_volume": -0.04, "hydrostatic_bulk_modulus_GPa": 55.7}, "ground_state": {"method": "r²SCAN", "program": "dft", "energy_above_hull_meV_per_atom": 81, "band_gap_eV": 1.12, "band_gap_with_spin_orbit_eV": 1.11, "magnetic_order": "antiferromagnetic"}, "notes_on_the_results": {"notes": ["With 2% less and more volume (steps of 0.02 in ln V), and the shape and atoms relaxed, in the same magnetic order, the pressure changes by +1.19 and −1.04 GPa, which is a bulk modulus of 55.7 GPa. Each 1% of volume changes a by 0.28%, b by −0.03% and c by 0.81%, and the angles too.", "The r²SCAN gap changes by +9 meV when squeezed and by −11 meV when stretched, so dE/d ln V is −0.52 eV and dE/dP is 9.3 meV per GPa.", "The gap stays direct, so the least direct gap has nearly the same slope.", "The integral of the spin density's size, which is 0.22 μB per atom, changes by +0.06% when squeezed and by −0.08% when stretched, so d ln m/d ln V is −0.04.", "A slope of under 1 eV in the volume is within the method's error, so even its sign is unsure.", "The remaining notes are on the crystal's structure and ground state.", "The crystal's relaxation began in space group P-31c with 18 atoms in the primitive cell, and didn't keep that symmetry.", "Against the structure on which the magnetic orders were first compared, the lowest one's relaxation strains the crystal by up to 9.7% and shifts atoms by up to 0.33 Å.", "Without a U, the gap in r²SCAN of a compound with moments on an open d shell can be several times too narrow."]}, "run_times": {"this_property": ["r²SCAN relaxation in a fixed cell, 9 runs (36 atoms, 90 k-points, spin-polarised): from 34 s (2 steps) to 2.2 min (5 steps) on 16 vCPUs, summing to 12 min.", "r²SCAN single point with band energies, 3 runs (36 atoms, 90 k-points, bands at 30 k-points, spin-polarised): 58 to 82 s each on 16 vCPUs (Intel Xeon), summing to 3.5 min.", "Together these used 4.0 vCPU-hours."]}}